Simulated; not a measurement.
{"formula": "KAg2PS4", "space_group": "I-42m", "property": "the gap's shift by zero-point motion and by warming, and its slope", "method": {"name": "the gap with temperature, starting from the crystal as relaxed in r²SCAN", "program": "VASP 6.6.1; our DFT code; the learned potential PET-OMAD", "settings": {"functional": "r2SCAN"}, "run_in": "r²SCAN", "in_general": "Second-order perturbation theory (Allen, Heine and Cardona, non-adiabatic) shifts the ground state's band edges by PBEsol's or r²SCAN's harmonic phonons, corrected for long polar waves. Thermal expansion comes from a learned potential, which relaxes the crystal itself, and its effect from the ground state's method. Anharmonicity, spin–orbit coupling and excitons are omitted. PBE's zero-point shifts mostly lie within 25% of measured ones (Miglio and others, 2020), and slopes are usually too gentle. A run that names no functional takes r²SCAN where the tool allows that for the crystal, and otherwise PBEsol. In our tests on 15 crystals, r²SCAN's zero-point shifts were 40% over measured ones at the median. PBEsol's shifts are ABINIT's or Quantum ESPRESSO 7.5's, with our own pseudopotentials. r²SCAN's are VASP's, from displaced supercells. Our scripts join the sums and work out α, the expansion, supercells' force constants and, outside ABINIT, the longest waves."}, "structure": {"cell": {"a": 6.632, "c": 8.247}, "sites": [["K", "2a", 0, 0, 0], ["Ag", "4d", 0, 0.5, 0.25], ["P", "2b", 0, 0, 0.5], ["S", "8i", 0.1813, 0.1813, 0.3601]], "relaxed_in": "r²SCAN", "starting_structure": "a measured one from the Crystallography Open Database"}, "values": {"zero-point_shift_of_the_gap_with_r²SCAN's_phonons_in_meV": null, "shift_of_the_gap_at_300_K_from_the_static_crystal's_with_r²SCAN's_phonons_in_meV": null, "change_of_the_gap_with_temperature_near_300_K_with_r²SCAN's_phonons_in_meV/K": null, "change_of_the_gap_with_temperature_near_300_K_at_a_fixed_lattice_with_r²SCAN's_phonons_in_meV/K": -0.487, "zero-point_shift_of_the_gap_at_a_fixed_lattice_with_r²SCAN's_phonons_in_meV": -107, "shift_of_the_gap_at_300_K_at_a_fixed_lattice_with_r²SCAN's_phonons_in_meV": -217, "band_gap_at_300_K_with_r²SCAN's_phonons_in_eV": null, "Fröhlich_coupling_α_of_the_more_strongly_coupled_carrier_with_r²SCAN's_phonons": 1.7}, "notes_on_the_results": {"notes": ["The gap with temperature, by the non-adiabatic theory of Allen, Heine and Cardona in VASP, with r²SCAN's electrons and harmonic phonons in the ground state's own cell. Between the ground state's band edges this calculation has a gap of 1.60 eV.", "At a fixed lattice, zero-point motion moves the valence edge (at the zone-boundary point k = (0, 0, 1)) by +44 meV and the conduction edge (at Γ) by −64, and so the gap by −107. At 300 K these are +101, −116 and −217 meV.", "For comparison, the long-range field of polar phonons alone would bind a hole by 36 meV (α = 1.7, with ⟨√m⟩² = 0.57 electron masses), and an electron by 24 meV (α = 1.1, with ⟨√m⟩² = 0.26 electron masses). That is Fröhlich's αħω, with ε∞ = 5.4, ε₀ = 9.5 and a mean polar phonon of 21 meV. The Born charges and ε∞ are by perturbation theory in our DFT code, with r²SCAN.", "The phonons' mean energy is 24 meV. The atoms' root mean square displacements along one axis at 0 and 300 K are, in pm: P 4.8 and 10.2; S 5.8 and 13.1; K 6.7 and 15.3; Ag 5.9 and 19.8.", "The thermal expansion is left out, since in the learned potential PET-OMAD, which relaxes the structure in place of DFT, some modes change so steeply with strain that the approximation fails by 300 K, as it does near a soft mode or in a very anharmonic crystal. Taken at face value it gives a mean linear coefficient of 61.4 × 10⁻⁶/K.", "Without the expansion there are no totals. At a fixed lattice, the gap changes by −0.487 meV/K near 300 K.", "The phonons were calculated in one supercell, of 64 atoms and with one wave vector for its electrons, and interpolated to a mesh of 12×12×12, with a correction for longer polar waves. Halving that mesh moves the shifts at 0 and 300 K by 32 and 9 meV, and the slope by 0.10 meV/K, so they are rough. The sum's broadening, of 20 meV, makes the polar phonons' part of the slope a tenth or two too steep. The interpolation has the atoms' dipoles but not their quadrupoles, which overstates the piezoelectric coupling to sound, and can steepen the gap's fall by a few hundredths of a meV/K. Ag moves so far that anharmonicity, which is left out, probably matters at 300 K."]}, "run_times": {"this_calculation": ["Our DFT code, r²SCAN single point (8 atoms, 5×5×5 k-mesh): 21 s on 4 vCPUs (Intel Xeon).", "Our DFT code, r²SCAN DFPT permittivity and Born charges with their ground state (8 atoms, 5×5×5 k-mesh, 5×5×5 k-mesh for the density and further k-points of its own for the field's response): 19 s on 16 vCPUs (Intel Xeon).", "The learned potential PET-OMAD, relaxation, and quasi-harmonic phonons in supercells (8-atom unit cell): 2.1 min on 4 vCPUs (AMD EPYC)."]}}